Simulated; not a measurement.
{"formula": "YSi", "space_group": "Cmcm", "property": "thermal expansion", "method": {"name": "the quasi-harmonic approximation to first order (Grüneisen's relation), by finite displacements in r²SCAN", "program": "The DFT code for the forces and stresses, with our own scripts for the phonons and their sums", "known_error": "In our test of r²SCAN on 24 metals, mostly elements, the mean coefficient near 300 K was typically 10% from the measured one, and nine in ten were within 27%, while along an axis r²SCAN and PBEsol differed by up to 7 × 10⁻⁶/K in seven metals, and by 17 in a layered one."}, "notes": ["The phonons are frozen waves at 2 special wavevectors, in supercells of up to 16 atoms, with the crystal pulled and pushed by up to 0.8%.", "The modes and the stiffness are kept as at 0 K, so above 300 K a real crystal's coefficient usually rises further than these do.", "The full quasi-harmonic approximation, which lets the crystal soften as it swells and here, as a simplification, takes each frequency as a straight line in the strain, is no surer than the first order.", "In our test, a finer set of wavevectors typically moved the Grüneisen parameter of a group of modes by under 0.1, but by up to 0.4, and its mean frequency by up to 6%.", "The listed modes are at the volume of 0 K, and their Grüneisen parameters are for pressure from all sides. A single mode's is less sure than a group's, above all at a low frequency.", "In a metal the axes are much less sure than their mean.", "Left out are defects, melting and other changes of phase, and any anharmonicity beyond the modes' shift with strain.", "A mean coefficient is over the directions, and at one temperature unless a range is named. The bulk moduli are Reuss's bound. Those at 0 and 300 K are the static lattice's at those temperatures' volumes, so they have only the softening that comes from swelling. The modes are grouped by frequency, and their Grüneisen parameters are weighted by heat capacity. Those, the thermal pressures and any compliances are at the volume of 0 K with zero-point motion, and the mean coefficient is the thermal pressure over three times the modulus there.", "Wavevectors q are in the reciprocal axes of the conventional cell."], "values": {"mean_linear_expansion_at_300_K_1e-6_per_K": 9.5, "expansion_by_axis_at_300_K_1e-6_per_K": {"a": 6.2, "b": 10.2, "c": 12.2}, "thermal_pressure_by_axis_at_300_K_MPa_per_K": {"a": 2.3, "b": 2.6, "c": 2.9}, "compliances_at_0_K_per_TPa": {"S11": 7.32, "S22": 5.28, "S33": 6.36, "S12": -1.26, "S13": -2.46, "S23": -0.28}, "mean_linear_expansion_by_temperature_1e-6_per_K": {"100 K": 5.2, "200 K": 8.5, "300 K": 9.5, "400 K": 9.9, "500 K": 10.2, "700 K": 10.4, "1000 K": 10.5, "1300 K": 10.6}, "mean_linear_expansion_from_300_to_1000_K_1e-6_per_K": 10.2, "fully_quasi_harmonic_expansion_at_300_K_1e-6_per_K": 9.9, "mean_gruneisen_parameter_at_300_K": 1.48, "mean_frequency_by_half_of_the_modes_cm-1": {"lower": 138, "upper": 275}, "gruneisen_parameter_by_half_of_the_modes": {"lower": 1.3, "upper": 1.7}, "part_of_mean_expansion_by_half_of_the_modes_1e-6_per_K": {"lower": 4.5, "upper": 5.0}, "thermal_pressure_at_300_K_MPa_per_K": 2.6, "zero_point_swelling_percent_of_volume": 0.48, "volume_at_300_K_Å3_per_atom": 21.96, "density_at_300_K_g_per_cm3": 4.42, "static_bulk_modulus_GPa": 93, "bulk_modulus_at_0_K_GPa": 91, "bulk_modulus_at_300_K_GPa": 90, "heat_capacity_at_constant_pressure_at_300_K_J_per_K_mol_atoms": 23.5, "specific_heat_at_300_K_J_per_g_K": 0.401, "electrons_part_of_heat_capacity_J_per_K_mol_atoms": 0.3, "calculated_wavevectors": [{"at": "q = (0, 1/2, 1/4)", "percent_of_zone": 50.0, "modes_as_cm-1_and_gruneisen_parameter": [[98, 1.4], [109, 1.4], [131, 1.5], [147, 1.4], [158, 1.3], [158, 1.5], [229, 1.81], [246, 1.25], [268, 1.38], [280, 1.47], [286, 2.27], [334, 1.93]]}, {"at": "q = (1/2, 0, 1/4)", "percent_of_zone": 50.0, "modes_as_cm-1_and_gruneisen_parameter": [[126, 1.2], [133, 1.1], [140, 1.5], [142, 1.4], [152, 1.3], [158, 1.3], [214, 1.88], [252, 1.37], [280, 1.64], [290, 1.16], [295, 1.89], [327, 2.03]]}]}, "measured": ["Measured: density 4.53 g/cm³ (X-ray).", "Measured: density 4.515 g/cm³ (X-ray)."], "structure": {"cell": {"a": 4.287, "b": 10.561, "c": 3.84}, "sites": [["Y", "4c", 0, 0.1404, 0.25], ["Si", "4c", 0, 0.4244, 0.25]], "relaxed_in": "r²SCAN", "starting_structure": "a calculated one from the Materials Project"}, "ground_state": {"method": "r²SCAN", "program": "dft", "energy_above_hull_meV_per_atom": 0, "magnetic_order": "none"}, "notes_on_the_results": {"notes": ["The wavevectors were chosen by the learned potentials PET-OMAD and PET-MAD, which give 8.8 and 12.5 × 10⁻⁶/K for the mean coefficient, on structures that the potentials relaxed and DFT didn't. In our tests such a set typically missed a denser one's mean coefficient by 1%, and one time in ten by 4%, and an axis by three times as much.", "No mode at these wavevectors has a negative Grüneisen parameter.", "In DFT the crystal has no imaginary mode at the wavevectors that were calculated for these numbers, near the volume that zero-point motion gives it. The electrons are smeared by 0.25 eV, which can hide an instability that comes from states near the Fermi level. The crystal is stable throughout the zone in the learned potentials PET-OMAD, PET-MAD and PET-OMat, on structures that the potentials relaxed and DFT didn't.", "A separate calculation of its harmonic spectrum, by frozen waves, found no imaginary mode at its own wavevectors."]}, "run_times": {"this_property": ["The learned potential PET-OMAD, relaxation, and quasi-harmonic phonons in supercells (4-atom unit cell): 95 s on 4 vCPUs (AMD EPYC).", "The learned potential PET-MAD, relaxation, and quasi-harmonic phonons in supercells (4-atom unit cell): 2.3 min on 4 vCPUs (AMD EPYC).", "The learned potential PET-OMat, relaxation, and quasi-harmonic phonons in supercells (4-atom unit cell): 88 s on 4 vCPUs (AMD EPYC).", "r²SCAN single point, 20 runs (4 atoms, 1,600 k-points): 14 to 19 s each on 4 vCPUs (AMD EPYC), summing to 5.6 min.", "r²SCAN single point, 42 runs (16 atoms): from 13 s (96 k-points) to 22 s (100 k-points) on 16 vCPUs (AMD EPYC), summing to 12 min.", "Together these used 3.9 vCPU-hours."]}}